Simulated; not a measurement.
{"formula": "LaCmV2O8", "space_group": "I-4m2", "property": "magnetocrystalline anisotropy and orbital moments", "method": {"name": "r²SCAN with spin–orbit coupling, in the projected form, self-consistently", "program": "dft", "known_error": "On insulators with first-row d³ or high-spin d⁵ ions in our tests, it missed the measured anisotropy by up to 0.35 meV per magnetic atom. On eight of those in the DFT code, second variation missed by up to 0.13 meV, which was half of that crystal's measured value, and gave the wrong sign for one with a tiny anisotropy. r²SCAN has no unique form for spins that can tilt. On 60 random magnets with small cells, in the DFT code but with older PAW data and coarser k-meshes, the spin–orbit part in its multicollinear form, which we trust less, differed from the projected form's by a median of 21%, and had the other sign for 6."}, "notes": ["These values belong to the calculated collinear order, which may well not be the real one, and another order would have others.", "The anisotropy is for 0 K, and includes the dipolar energy.", "The remaining notes are on the crystal's structure and ground state.", "Nearly all the compounds of Cm from which the hull is built are copies of like elements' compounds, so a missing competing phase is likelier than usual.", "The gap in r²SCAN is typically 20 to 30% too narrow, by our tests.", "With spin–orbit coupling a gap in r²SCAN is usually too narrow, so it needn't be nearer the real one than the gap without.", "r²SCAN can choose the wrong magnetic order, or give one to a crystal that really has none."], "caution": "The crystal's structure or ground state is in some doubt; see the notes after the results.", "structure": {"cell": {"a": 7.382, "c": 6.481}, "sites": [["La", "2a", 0, 0, 0], ["Cm", "2c", 0, 0.5, 0.25], ["V", "2b", 0, 0, 0.5], ["V", "2d", 0, 0.5, 0.75], ["O", "8i", 0.1811, 0, 0.6652], ["O", "8i", 0.323, 0, 0.08]], "relaxed_in": "r²SCAN", "starting_structure": "a guess, made by putting other elements into another crystal's structure, with its cell estimated from like compounds, by learned potentials and a fit to DFT's volumes"}, "values": {"anisotropy_constant_MJ_per_m3": 1.17, "anisotropy_energy_meV_per_magnetic_atom": 1.3, "easy_axis": "c", "direction_is_clear_of_the_known_error": true}, "ground_state": {"method": "r²SCAN", "program": "dft", "energy_above_hull_meV_per_atom": 5, "magnetic_order": "ferromagnetic", "kind_of_order_is_decided_in_this_method": false}, "notes_on_the_results": {"notes": ["The anisotropy is from self-consistent runs with spin–orbit coupling, which is too strong in a 5f shell for second variation. In r²SCAN, without the coupling, the spin moments within atomic spheres are Cm 6.49 μB. Without spin–orbit coupling, and on a rough k-mesh, the gap is about 2.8 eV. With the coupling, the narrowest in the self-consistent runs is 2.07 eV.", "The easy axis is c. Spins at right angles to it, along a, cost 1.29 meV per magnetic atom more, so K = 1.17 MJ/m³.", "The half-filled 5f shell's orbital moment isn't found here, so no magnetisation, anisotropy field or hardness is given. None of our tests had such a shell.", "The dipolar part is summed over the spin density of the run without spin–orbit coupling. It leaves out each atom's field on itself, taking an atom to be all the points that lie nearest to it.", "In its projected form, r²SCAN sees the spin density only along the direction that is being tested, so a tilt of the spins away from that direction has no exchange field.", "The finest k-mesh has 192 points, with a smearing of 0.05 eV. The directions are compared by their free energies at that smearing. The PAW data and the cutoff, of 594 eV, are the defaults of the DFT code.", "The remaining notes are on the crystal's structure and ground state.", "The magnetic order is undecided, since the lowest states are too close to rank with confidence.", "The gap depends on the order: in r²SCAN and on the same k-points, another state, with opposed spins and no net moment, has a gap that is 0.15 eV wider."]}, "run_times": {"this_property": ["r²SCAN single point (12 atoms, 45 k-points, spin-polarised): 11 s on 8 vCPUs (Intel Xeon).", "NumPy and SciPy, dipolar sum over the spin density: 7 s on 8 vCPUs (Intel Xeon).", "r²SCAN single point with force-theorem magnetic anisotropy, continued from the converged state (12 atoms, 45 k-points, spin-polarised): 36 s on 8 vCPUs (Intel Xeon).", "r²SCAN+SOC single point, 6 runs (12 atoms, non-collinear): from 24 s (45 k-points) to 1.8 min (192 k-points) on 8 vCPUs (Intel Xeon), summing to 6.0 min.", "Together these used 55 vCPU-minutes."]}}